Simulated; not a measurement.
{"fragment": "SiH2I2", "formula": "SiH2I2", "covered_by": "CH3*, 6 in the cell, or 3.8 a nm²", "face": "PtSi(011)", "about": "Part of a network of reactions for the thermal atomic layer deposition of PtSi on itself. The slab was cut from the crystal at rev-vdW-DF2's lattice (a = 5.657, b = 3.626, c = 5.967 Å), and is 8.2 Å thick, with its lowest 50% of atoms held and Si outermost. In rev-vdW-DF2 it had the lowest surface energy of 37 endings of 9 low-index faces that aren't polar, each in its smallest cell, at chemical potentials midway between those of the film's equilibria with its two neighbouring solids. In rev-vdW-DF2's tests of this slab with Cl, CO and an adatom, a finer k-mesh than the energies' moved an energy of adsorption by up to 0.02 eV (1.4%), and more held layers by 0.11 eV (9.7%), where the percentages are of those energies' mean size.", "method": "Plane-wave PAW DFT in our DFT code. rev-vdW-DF2 made the structures and vibrations, from starts that learned potentials proposed, and r²SCAN+rVV10, optB88-vdW and RPBE are single points on those structures. optB88-vdW is close kin to rev-vdW-DF2, so their agreement shows little. RPBE has no dispersion, so it binds large fragments too weakly, to the slab and to each other. A star marks what is adsorbed. Energies are electronic, with no zero-point energy unless they say so. PET-MAD ran with D3 dispersion. The slab is Pt48Si48, with its lowest 48 atoms held, in a cell of 1.58 nm² by 25 Å, with a dipole correction. Its k-mesh is 2×2 shifted for structures and 2×2 shifted for energies, which are extrapolated from a Gaussian smearing of 0.2 eV. Each energy had a search for lower electronic states. rev-vdW-DF2's also tested for a magnet, and the other methods have spin only where it found one. In a bond or a structure the slab's atoms are marked (s) and the layer's (l), and z is from the slab's highest atom under the layer alone. Atoms count as bonded within 1.22 times the sum of their covalent radii plus 0.1 Å, and hollows of different stacking aren't told apart. Wavenumbers are with the slab held still, so by the reduced mass the stretch of a bond to one of its atoms is too low, by up to about half where that atom is much the lighter. The layer is held still too, so the stretch of a heavy atom's bond to one of its light atoms can be several times too low. The layer's copies are spectators, and whatever the equation names is added to them. Every structure has that same count, which stay whole on the slab but are arranged anew, and its energy is taken against the layer alone, as its own search arranged it, which needn't be the lowest way. What is added can squeeze the spectators into the rest of a small cell, which can cost more than on a wide face at this coverage. Only a metal atom that is added, bare or in a complex, may bond to spectators, and not if one of its ligands is their like. Any other bond to one counts as another species, and so as another step. Whether such a layer would form, or last at a process's temperature, isn't tested here.", "the_layer_alone_in_rev-vdW-DF2": {"copies_by_their_bonds": {"C to 1 Si": 6}}, "known_errors": ["Against 9 binding energies of H, O and small molecules on Ru, Rh and Ir, derived from measurements, the mean absolute error was 0.33 eV (29% of the mean size) in rev-vdW-DF2, 0.49 (43%) in r²SCAN+rVV10, 0.33 (29%) in optB88-vdW and 0.29 (25%) in RPBE. In rev-vdW-DF2, all of them were too strong. RPBE's error is mostly that of NH₃ and two alkanes, which it binds too weakly or not at all. In rev-vdW-DF2, 7 differences between them of over 0.2 eV (0.61 on average) were 25% off, and 100% had the right sign. So rev-vdW-DF2 missed our pass mark (0.2 eV and 25%, with differences under 50% off and 85% right in sign). Trends between faces are barely tested. No measured case had a halogen, a precursor or a large ligand, or was on Mo or a compound.", "That check is of clean faces. Among spectators only two values were checked, water's binding among O on Ru and CO's barrier to burning among O on Rh (with 0.44 of a layer, against the measured 0.5), and the mean absolute error was 0.18 eV (20% of the mean size) in rev-vdW-DF2, 0.33 (37%) in r²SCAN+rVV10, 0.18 (21%) in optB88-vdW and 0.27 (30%) in RPBE. These are too few for a pass.", "A lower arrangement may exist. A fragment that is no step's reactant has seldom had such a start.", "Of 161 random states and tops on covered faces, a search twice as long from another seed found one lower by over 0.1 eV for 29 (18%), by 1.12 eV at most, and only a higher one for 25. It found one for 1 of the 2 that had none.", "In 14 random cases with no spin in the narrower cells, VASP's r²SCAN+rVV10 gave the saddles' heights over their two ends within 0.008 eV of this program's on average (1.0% of their mean size), and 0.04 eV at worst."], "search": "The learned potential PET-MAD relaxed 56 starts, and then 32 changes to the lowest. The starts brought the free molecule down onto the layer or into a hole in it, or took its poses from the clean face, so a lower form may lie behind a barrier. Another learned potential relaxed the lowest again. DFT relaxed 6 of the proposed structures.", "reaction": "SiH2I2(g) → SiH2I2*", "its_energy_eV": {"covered": {"rev-vdW-DF2": -0.58, "r²SCAN+rVV10": -0.62, "optB88-vdW": -0.72, "RPBE": 0.35, "range": "1.07 eV, 189% of their mean size (0.14 eV without RPBE)", "signs": "differ, but only by RPBE's"}, "clean": {"rev-vdW-DF2": -0.58, "r²SCAN+rVV10": -0.65, "optB88-vdW": -0.67, "RPBE": 0.29}}, "rise_from_the_clean_face_eV": {"rev-vdW-DF2": 0.0, "r²SCAN+rVV10": 0.03, "optB88-vdW": -0.05, "RPBE": 0.06, "range": "0.11 eV, of values near zero (0.08 eV without RPBE)", "signs": "differ, but only by RPBE's"}, "in_rev-vdW-DF2": {"bonded": "it lies clear of the slab", "bonded_on_the_clean_face": "I to 1 Si", "bonds_to_the_slab_Å": "none, and the nearest contact is 2.92 Å", "own_bonds_Å": {"I1–Si2": 2.46, "Si2–H3": 1.49, "Si2–H4": 1.49, "Si2–I5": 2.46}, "bader_charge_e": 0.0, "bader_charges_e": {"I1": -0.51, "Si2": 2.25, "H3": -0.62, "H4": -0.61, "I5": -0.5}, "work_function_eV": {"the_layer_alone": 4.23, "with_it": 4.29}, "wavenumbers_cm-1": "16 20 22 23 25 72 82 306 367 482 625 741 878 2118 2179", "to_the_nearest_spectators_Å": ["I1–H(l) 3.22", "I5–H(l) 3.34", "I1–H(l) 3.35"], "structure_Å": "I1 0.00 0.00 3.86; Si2 -1.29 1.95 3.07; H3 -2.43 2.12 4.01; H4 -1.72 1.71 1.66; I5 0.03 4.02 3.12; H(l) 2.45 1.38 2.28; H(l) 3.10 4.98 2.23; H(l) -0.04 -2.91 2.21"}, "notes": ["SiH2I2* is bound differently on the clean face (I to 1 Si), so the two faces' values are of unlike states."], "run_times": ["a search for a fragment's layers with the learned potential PET-MAD (176 atoms): 6,573 s on 16 vCPUs (AMD EPYC).", "anneals by molecular dynamics, and relaxations with a learned potential, and not DFT (120 atoms): 118 s on one shared H100.", "relaxations with a learned potential, and not DFT, 2 runs (120 to 125 atoms): 1 to 2 s each on one shared H100.", "rev-vdW-DF2 relaxation of a slab in our DFT code, 10 runs (120 to 125 atoms): 216 to 547 s each on 16 vCPUs (AMD EPYC, Intel Xeon).", "rev-vdW-DF2 single point on a slab in our DFT code, with a search for lower electronic states, 3 runs (120 to 125 atoms): 105 to 474 s each on 16 vCPUs (AMD EPYC, Intel Xeon).", "a search for a fragment's poses with the learned potential PET-MAD (101 atoms): 768 s on 16 vCPUs (AMD EPYC).", "a search for a fragment's poses among spectators with the learned potential PET-MAD (125 atoms): 420 s on 16 vCPUs (AMD EPYC).", "r²SCAN+rVV10 single point on a slab in our DFT code, with a search for lower electronic states, 2 runs (120 to 125 atoms): 170 to 239 s each on 16 vCPUs (AMD EPYC).", "optB88-vdW single point on a slab in our DFT code, with a search for lower electronic states, 2 runs (120 to 125 atoms): 52 to 70 s each on 16 vCPUs (AMD EPYC).", "RPBE single point on a slab in our DFT code, with a search for lower electronic states, 2 runs (120 to 125 atoms): 32 to 45 s each on 16 vCPUs (AMD EPYC).", "rev-vdW-DF2 force constants of an adsorbate by finite differences in our DFT code (125 atoms): 822 s on 16 vCPUs (Intel Xeon)."]}